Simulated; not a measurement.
{"property": "capture of carriers at a defect's level", "host": "bulk hexagonal BN", "formula": "BN", "space_group": "P6_3/mmc", "defect": "C on a site of N", "symbol": "C_N", "level": "(0/-1)", "series": ["Capture at the levels of C_N in bulk hexagonal BN", "Capture at the (0/-1) level of C_N in bulk hexagonal BN, alone and with a neighbouring defect", "Capture at the (0/-1) level of defects on a site of N in bulk hexagonal BN", "Capture at the (0/-1) level of C on an anion's site, in several hosts"], "method": "Every value is calculated by DFT, and not measured, in our plane-wave PAW DFT code. Each is under its method's name: the screened hybrid HSE06; DD-r²SCAN, which is r²SCAN with a share of 1/ε∞ = 0.262 of unscreened exact exchange; the middle-range hybrid HISS; or plain r²SCAN, whose gap is too narrow. The cell has 168 sites, on the measured lattice (Wyckoff, Crystal Structures, volume 1, 1963), with one mean-value k-point and smooth cutoffs centred on 480 eV (HSE06 and HISS) and 510 eV (DD-r²SCAN and r²SCAN). Each charge's start came from a search of many sites, shapes and spins in r²SCAN and HSE06, on an earlier build. HSE06 relaxed those starts. To find two states that a downhill path joins, one charge's structure is then given the other charge and relaxed. Each method relaxed both states at those spins, and followed each along the line through the minima, with closed shells kept unpolarised. Lower electronic states were searched for at both minima's structures, and not at the other points. The points take a looser SCF tolerance than the default, which moved a test's energy by under 0.2 meV. Where the carrier leaves its orbital on the defect, the difference of the two curves is extended as a straight line. Levels have Kumagai and Oba's correction (Phys. Rev. B 89, 195205), and count from that method's own band edges. The ions beyond the cell are added, as a second vibration that a point charge displaces, to the relaxation energies, Huang–Rhys factors, light, barriers and cross-sections. Cross-sections follow Alkauskas, Yan and Van de Walle (Phys. Rev. B 90, 075202), on each method's anharmonic curves. All take HSE06's electron–phonon coupling with the bands within 26 meV of the edge, uncorrected for the cell's charge, and a point charge's Sommerfeld factor at HSE06's harmonic mean mass. That analysis is by our own code. There is no spin–orbit coupling, dispersion term, vibrational entropy or narrowing of the gap by vibrations.", "lab_check": {"result": "This kind missed most of the marks that were set before it was compared with measurements. Only its levels passed. The figures are HSE06's, mostly for Si, Ge and GaN, and no gate oxide or silicon nitride was checked.", "levels": "Passed in HSE06 and DD-r²SCAN, and missed in the other two. 55 of 57 were found, and missed by 0.13 eV on average (10% of the gap), and by up to 0.67. DD-r²SCAN's missed by 0.13, HISS's by 0.18 and r²SCAN's by 0.28. Differences within a host missed by 0.14 eV, which is 90% of their mean size, though those over 0.2 eV had the right sign in 93% of pairs. The only three in oxides (Ga₂O₃ and ZnO) were all about 0.4 eV too shallow (34 to 71% of their depth). HSE06's gaps of GaN and AlN are 8% too narrow, and the other hybrids' 5 to 16% too wide. Oxides' gaps may be further off.", "relaxation_energies": "Missed. 20 were too large by 0.17 eV on average (53% of the measured mean), as an offset and not a factor, and the other hybrids' were larger still. In GaN about 0.07 eV of that comes from how the measured ones are defined. Changes within a host were good to 28%, and those over 0.1 eV had the right sign in 96% of pairs. Ten phonon energies were 37% too low, largely as they leave out the ions beyond the cell.", "light": "Missed. All 16 energies were too low, by 0.45 eV on average (17%; DD-r²SCAN's missed by 12% and HISS's by 11%) and by up to 1.3 in ZnO, though changes over 0.2 eV within a host all had the right sign. Ten widths in GaN were within 11% on average, but their order was unreliable.", "cross_sections": "Missed badly. 30 of 44 got a value. The 16 that release under three times their relaxation energy were off by a median factor of 10, and by up to 10⁵. The other 14 were off by a median factor of about 6,000, and by up to 10¹⁰ or more, nearly all too low, as were all 7 at attractive centres.", "barriers": "Missed. The cross-sections' own had a value for only 11, which missed by 0.02 eV on average, or as much as their size. Of the 16 classical barriers on the curves, 8 were under 0.1 eV, and the rest were 0.12 to 2.3 eV. So a high barrier or a small cross-section here doesn't show that the real capture is slow."}, "known_error": "A random sample, of 69 levels of 25 defects, was repeated in HSE06 in a cell about twice as large, at one k-point. In gaps over 2 eV the levels moved by 0.3% of the gap on average, the relaxation energies by 1.5% of their mean and the barriers by 5% of theirs. In narrower gaps those were 1.3%, 7% and 27%, the last mostly in a few cases. Cross-sections typically moved under twofold, but at worst by over 10⁵ (in Ge). By the later, fuller set of those repeats, about one in nine distances between the minima, and one in seven Huang–Rhys factors, moved by 10% or more. Searching 26 crossings in all coordinates changed their barriers by about 20% of their mean, and lowered 5 by over 0.1 eV. In a small cell, VASP's HSE06 repeated 172 sums of the two relaxation energies to 0.3% of their mean in the wider gaps, and to 0.5% in the narrower. In one more it ended in another electronic state, and was 55% higher. A barrier that rests on an extended curve is rough. Searching 61 defects again, with three times the random moves, found a lower state at 7 of their 183 stable charges (4%).", "definitions": "Q is the mass-weighted distance along the straight line from the higher charge's minimum (x = 0) to the lower's (x = 1). A charge's relaxation energy is its energy at the other's structure above its own minimum. Its phonon energy is from the cell's curvature along Q about that minimum, and its Huang–Rhys factor counts the phonons in its relaxation. A barrier on the curves is the least classical energy at which the two states meet, with the carrier at its band's edge. Tunnelling or a crossing off the line can make a real activation energy far lower, and a repulsive centre's field adds to it. Marcus's is (released − λ)²/4λ, for the mean relaxation energy λ, where the two are within twofold. A capture is inverted if it releases more than the final charge's relaxation energy. Light's energies are vertical ones, between the level and that band's edge. They're given where they lie in the gap and both charges keep the carrier on the defect, and don't show that it glows. A width is at half height, for a Gaussian. It takes one vibration along the line for all those in the cell, and so is narrower than they would give wherever soft and stiff ones both take part. A cross-section is for direct capture by many phonons alone, into one final structure, and is the coefficient over √(3kT/m), with the density-of-states mass. It leaves out capture through excited or hydrogen-like states, other vibrations, Auger capture and light, so a real one can be far larger. The carrier is taken to be in its band, though many oxides trap holes by themselves. A host's atom between the sites, with an empty site beside it, has sometimes just swung aside by about 1 Å, with its bonds whole. A small v is a vacancy.", "band_gap_eV": {"HSE06": 5.54, "DD-r²SCAN": 6.74, "HISS": 6.26, "r²SCAN": 4.79}, "level_above_valence_band_eV": {"HSE06": 2.43, "DD-r²SCAN": 3.11, "HISS": 2.97, "r²SCAN": 1.92}, "distance_between_the_minima_u½Å": {"HSE06": 0.46, "DD-r²SCAN": 0.42, "HISS": 0.47, "r²SCAN": 0.4}, "longest_move_of_an_atom_Å": {"HSE06": 0.06, "DD-r²SCAN": 0.05, "HISS": 0.06, "r²SCAN": 0.05}, "part_of_each_relaxation_energy_from_ions_beyond_the_cell_eV": 0.12, "states": [{"charge": 0, "net_spin_μB": 1, "structure_in_HSE06": "One C lies on a 3-fold site of N, with 3 B at 1.51 Å.", "relaxation_energy_eV": {"HSE06": 0.42, "DD-r²SCAN": 0.45, "HISS": 0.47, "r²SCAN": 0.38}, "phonon_energy_meV": {"HSE06": 108, "DD-r²SCAN": 125, "HISS": 115, "r²SCAN": 117}, "Huang_Rhys_factor": {"HSE06": 3.4, "DD-r²SCAN": 3.3, "HISS": 3.7, "r²SCAN": 2.9}}, {"charge": -1, "net_spin_μB": 0, "structure_in_HSE06": "One C lies on a 3-fold site of N, with 3 B at 1.46 to 1.47 Å.", "relaxation_energy_eV": {"HSE06": 0.42, "DD-r²SCAN": 0.45, "HISS": 0.47, "r²SCAN": 0.39}, "phonon_energy_meV": {"HSE06": 111, "DD-r²SCAN": 128, "HISS": 117, "r²SCAN": 121}, "Huang_Rhys_factor": {"HSE06": 3.3, "DD-r²SCAN": 3.2, "HISS": 3.6, "r²SCAN": 2.9}}], "electron_capture": {"reaction": "C_N(0) + e⁻ → C_N(-1)", "centre": "neutral", "energy_released_eV": {"HSE06": 3.12, "DD-r²SCAN": 3.63, "HISS": 3.29, "r²SCAN": 2.86}, "barrier_on_the_curves_eV": {"HSE06": "over 2.5", "DD-r²SCAN": "over 2.5", "HISS": "over 2.5", "r²SCAN": "over 2.5"}, "Marcus's_barrier_eV": {"HSE06": "over 2.5", "DD-r²SCAN": "over 2.5", "HISS": "over 2.5", "r²SCAN": "over 2.5"}, "emitted_light_eV": {"HSE06": 2.7, "DD-r²SCAN": 3.18, "HISS": 2.82, "r²SCAN": 2.47}, "its_width_at_0_K_eV": {"HSE06": 0.55, "DD-r²SCAN": 0.59, "HISS": 0.58, "r²SCAN": 0.55}, "absorbed_light_that_frees_the_carrier_eV": {"HSE06": 3.53, "DD-r²SCAN": 4.08, "HISS": 3.76, "r²SCAN": 3.25}, "doubts_on_the_cross_section": "In HSE06 the capture releases over three times its relaxation energy, where one vibration gives far too little, and other routes usually take over.", "direct_multiphonon_cross_section_at_300_K_cm²": {"HSE06": "under 1e-24", "DD-r²SCAN": "under 1e-24", "HISS": "under 1e-24", "r²SCAN": "under 1e-24"}, "in_HSE06": {"coupling_eV_per_u½Å": 0.015, "coupling_taken_at": "C_N(-1)", "Sommerfeld_factor_at_300_K": 1.0}}, "hole_capture": {"reaction": "C_N(-1) + h⁺ → C_N(0)", "centre": "attractive", "energy_released_eV": {"HSE06": 2.43, "DD-r²SCAN": 3.11, "HISS": 2.97, "r²SCAN": 1.92}, "barrier_rests_on_an_extended_curve_in": "HSE06 and r²SCAN", "barrier_on_the_curves_eV": {"HSE06": "over 2.5", "DD-r²SCAN": "over 2.5", "HISS": "over 2.5"}, "Marcus's_barrier_eV": {"HSE06": 2.41, "DD-r²SCAN": "over 2.5", "HISS": "over 2.5", "r²SCAN": 1.53}, "emitted_light_eV": {"HSE06": 2.01, "DD-r²SCAN": 2.65, "HISS": 2.5, "r²SCAN": 1.54}, "its_width_at_0_K_eV": {"HSE06": 0.55, "DD-r²SCAN": 0.6, "HISS": 0.59, "r²SCAN": 0.54}, "absorbed_light_that_frees_the_carrier_eV": {"HSE06": 2.85, "DD-r²SCAN": 3.56, "HISS": 3.44, "r²SCAN": 2.31}, "doubts_on_the_cross_section": "In HSE06 the capture releases over three times its relaxation energy, where one vibration gives far too little, and other routes usually take over. An attractive centre often captures much faster through its hydrogen-like states.", "direct_multiphonon_cross_section_at_300_K_cm²": {"HSE06": 2.1e-20, "DD-r²SCAN": 5.5e-23, "HISS": 2.5e-22, "r²SCAN": 3.1e-18}, "its_range_among_the_hybrids_in_decades": 2.6, "in_HSE06": {"coupling_eV_per_u½Å": 0.057, "coupling_taken_at": "C_N(0)", "Sommerfeld_factor_at_300_K": 37.0, "coefficient_at_300_K_cm³_per_s": 1.6e-13, "cross_section_cm²": {"150 K": 3.9e-20, "450 K": 1.9e-20}, "its_activation_energy_near_300_K_eV": -0.02}}, "agreement_between_methods": {"the_level_lies": {"in the gap's lower half": "HSE06, DD-r²SCAN, HISS and r²SCAN"}, "the_lower_barrier_on_the_curves_is": {"neither, within 0.05 eV or both too high": "HSE06, DD-r²SCAN and HISS", "the hole's": "r²SCAN"}, "the_electron's_capture_is": {"inverted": "HSE06, DD-r²SCAN, HISS and r²SCAN"}, "the_hole's_capture_is": {"inverted": "HSE06, DD-r²SCAN, HISS and r²SCAN"}, "range_of_λ_among_the_hybrids_as_percent_of_its_mean": 11}, "atoms_in_HSE06": {"orbital_that_takes_the_carrier": "By Löwdin's projections at x = 0.5 and one k-point, which can make like atoms differ, it has 49% on C1 (mostly p), 7% on B1 (mostly p), 7% on B3 (mostly p) and 7% on B2 (mostly p), and 2% on the half of the atoms that is furthest from the defect.", "bonds_and_near_distances_that_change_most_Å_from_0_to_-1": ["B1–C1 1.513 → 1.464", "B3–C1 1.514 → 1.465", "B2–C1 1.514 → 1.465", "B3–N3 1.438 → 1.467", "B2–N2 1.438 → 1.467", "B1–N1 1.439 → 1.467"], "columns": "atom | place at x = 0, in Å from the defect's middle | move to x = 1, in Å | moments at x = 0 and 1, in μB | Bader charges likewise", "nearest_atoms": ["C1 | 0.00 0.00 0.00 | 0.00 0.01 0.00 | 0.50 0.00 | -2.13 -2.63", "B1 | 0.00 -1.51 0.00 | 0.00 0.06 0.00 | 0.07 0.00 | 2.21 2.17", "B2 | -1.31 0.76 0.00 | 0.04 -0.02 0.00 | 0.07 0.00 | 2.21 2.18", "B3 | 1.31 0.76 0.00 | -0.04 -0.02 0.00 | 0.07 0.00 | 2.21 2.18", "N1 | 1.26 -2.20 0.00 | 0.01 0.01 0.00 | 0.02 0.00 | -2.28 -2.29", "N2 | -2.54 0.01 0.00 | 0.00 0.00 0.00 | 0.02 0.00 | -2.28 -2.29", "N3 | 2.54 0.01 0.00 | 0.00 0.00 0.00 | 0.02 0.00 | -2.28 -2.29"]}, "curves_in_HSE06": {"columns": "x | Q in u½Å | the cell's energy in eV above its own minimum, of C_N(0) | of C_N(-1). Brackets mark a point that the curve leaves out, as one charge's electrons are changing their state there or before it, and a dash one that wasn't obtained.", "points": ["-3.06 | -1.40 | 2.593 | 4.576", "-2.22 | -1.02 | 1.394 | 2.948", "-1.44 | -0.66 | 0.595 | 1.724", "-0.69 | -0.31 | 0.137 | 0.839", "0.00 | 0.00 | 0.000 | 0.300", "0.25 | 0.11 | 0.018 | 0.170", "0.50 | 0.23 | 0.074 | 0.076", "0.75 | 0.34 | 0.167 | 0.019", "1.00 | 0.46 | 0.298 | 0.000", "1.68 | 0.77 | 0.850 | 0.144", "2.38 | 1.09 | 1.725 | 0.608", "3.07 | 1.40 | 2.906 | 1.409", "3.79 | 1.73 | (4.426) | 2.612"]}, "host_crystal": {"primitive_cell_Å": ["2.5040 0.0000 0.0000", "-1.2520 2.1685 0.0000", "0.0000 0.0000 6.6610"], "supercell_matrix": [[-2, 3, -1], [-2, 3, 1], [5, 3, -1]], "nearest_image_Å": 12.8, "means_over_directions_in_r²SCAN": {"optical_permittivity": 3.82, "static_permittivity": 5.16, "mean_longitudinal_optical_phonon_meV": 189}, "masses_of_one_band_and_valley_in_HSE06": {"electron": {"density_of_states": 1.2, "harmonic_mean": 0.63}, "hole": {"density_of_states": 2.4, "harmonic_mean": 1.3}}}, "run_times": ["HSE06 relaxation and search for lower electronic states in our DFT code, 2 runs (168 atoms): 14 to 20 s each on one H200.", "HSE06 relaxation and search for lower electronic states in our DFT code (168 atoms): 16 s on one H100.", "HSE06 in our DFT code: both charges' relaxations, the points of both curves, and the searches for lower electronic states (168 atoms): 135 s on one H200.", "HSE06 relaxation of the perfect supercell, and band edges in the primitive cell, in our DFT code (168 atoms): 11 s on one H200.", "HSE06 electron–phonon couplings with the band edges in our DFT code (168 atoms): 146 s on one H100.", "DD-r²SCAN in our DFT code: both charges' relaxations, the points of both curves, and the searches for lower electronic states (168 atoms): 159 s on one H200.", "DD-r²SCAN relaxation of the perfect supercell, and band edges in the primitive cell, in our DFT code (168 atoms): 18 s on one H200.", "HISS in our DFT code: both charges' relaxations, the points of both curves, and the searches for lower electronic states (168 atoms): 172 s on one H100.", "HISS relaxation of the perfect supercell, and band edges in the primitive cell, in our DFT code (168 atoms): 29 s on one H100.", "r²SCAN in our DFT code: both charges' relaxations, the points of both curves, and the searches for lower electronic states (168 atoms): 209 s on 32 vCPUs (AMD EPYC).", "r²SCAN relaxation of the perfect supercell, and band edges in the primitive cell, in our DFT code (168 atoms): 11 s on 32 vCPUs (AMD EPYC)."]}